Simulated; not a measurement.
{"formula": "VFeRu2", "space_group": "Fm-3m", "property": "Mössbauer parameters", "of": {"nucleus": "99Ru"}, "method": {"name": "r²SCAN", "program": "dft", "known_error": "In our tests its isomer shifts missed 11 measured ones by 0.06 mm/s on average, of a range of 1.9."}, "notes": ["The parameters are for atoms at rest. Velocities are for the γ ray of 89.4 keV.", "The hyperfine field rests on the calculated magnetic order, leaves out its orbital and dipolar parts, which can be as large, and isn't given as a value. In our tests on two oxides, with parallel spins, it was 0.9 and 2.9 times the measured one.", "The isomer shift is against Ru metal, from the density at the nucleus by a straight line that is fitted to the measured shifts of 11 sites. Four of those are complex ions, which we calculated in salts of our own choice.", "The remaining notes are on the crystal's structure and ground state.", "r²SCAN can give a metal moments that are too large, or that the real one lacks, and can choose the wrong order."], "structure": {"cell": {"a": 5.964}, "sites": [["V", "4a", 0, 0, 0], ["Fe", "4b", 0.5, 0.5, 0.5], ["Ru", "8c", 0.25, 0.25, 0.25]], "relaxed_in": "r²SCAN", "starting_structure": "a calculated one from the Materials Project"}, "values": {"sites": {"Ru": {"isomer_shift_mm_per_s": -0.06, "quadrupole_coupling_mm_per_s": 0, "contact_hyperfine_field_T": null}}}, "ground_state": {"method": "r²SCAN", "program": "dft", "energy_above_hull_meV_per_atom": 0, "magnetic_order": "ferromagnetic"}, "notes_on_the_results": {"notes": ["At Ru the calculation gives a contact hyperfine field of −33.5 T, counted as positive along the crystal's net spin moment.", "By Löwdin's projections, Ru's d orbitals hold 7.42 electrons. These counts move charge from anions to cations, so they compare only between sites with like neighbours, and to about 0.03 electron."]}, "run_times": {"this_property": ["r²SCAN single point with electric field gradients (4 atoms, 27×27×27 k-mesh, spin-polarised): 22 s on 16 vCPUs (AMD EPYC).", "r²SCAN single point with electric field gradients (4 atoms, 19×19×19 k-mesh, spin-polarised): 45 s on 4 vCPUs (AMD EPYC).", "r²SCAN single point (4 atoms, 16×16×16 k-mesh, spin-polarised): 29 s on 4 vCPUs (AMD EPYC).", "Together these used 11 vCPU-minutes."]}}